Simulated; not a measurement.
{"formula": "Tl2CeI6", "space_group": "R-3", "property": "relaxed structure and formation energy", "method": {"name": "r²SCAN+rVV10", "program": "our DFT code", "known_error": "On layered crystals in our tests, it missed measured formation enthalpies by 0.08 eV per atom and volumes by 1.9% on average. Its competing phases and elements may have used any of our builds. Put on one zero, their energies agreed within 0.13 meV per atom in nine of ten, but about one magnetic run in fifty ended in another state."}, "notes": ["The values with spin–orbit coupling rest on a further run, with no atom moved. All the others leave it out. In our tests on six compounds, our DFT code and VASP differed by 0.01 eV per atom on average in the coupling's effect on the formation energy.", "The hull is built from a list of measured and predicted phases of these elements, in the same method. Most of those were relaxed by a learned potential and then loosely by DFT, which in a few left the potential's cell as it was.", "Without spin–orbit coupling, which lowers free atoms of Tl, Pb, Bi and Po, the cohesive energy is too high.", "The formation energy is relative to hcp Tl, fcc Ce and solid I₂.", "r²SCAN leaves the 4f electron of trivalent Ce at the Fermi level, which can make an insulator a metal. A partly filled 4f shell has several states in r²SCAN, and a calculation can end in one that is up to 0.1 eV per atom above the lowest.", "Without spin–orbit coupling, the gap in r²SCAN+rVV10 of a halide of Tl or Pb is typically about 10% too narrow."], "caution": "Some of these results are doubtful; see the notes after them.", "structure": {"cell": {"a": 8.261, "c": 19.684}, "sites": [["Tl", "6c", 0, 0, 0.2977], ["Ce", "3a", 0, 0, 0], ["I", "18f", 0.0665, 0.3287, 0.087]], "relaxed_in": "r²SCAN+rVV10", "before_relaxation": {"source": "a calculated one, made by putting other elements into a structure from the Materials Project or the Crystallography Open Database and relaxing it with the learned potential PET-OMat", "space_group": "R-3", "cell": {"a": 8.54, "c": 22.682}, "sites": [["Tl", "6c", 0, 0, 0.3316], ["Ce", "3a", 0, 0, 0], ["I", "18f", 0.0061, 0.2942, 0.0779]]}}, "values": {"formation_energy_eV_per_atom": -1.041, "energy_above_hull_meV_per_atom": 44, "cohesive_energy_eV_per_atom": 3.02, "band_gap_eV": 0.92, "gap_is_direct": true, "least_direct_gap_eV": 0.92, "density_g_per_cm3": 5.61, "volume_Å3_per_atom": 43.09, "magnetic_order": "none", "formation_energy_with_spin_orbit_eV_per_atom": -1.003, "band_gap_with_spin_orbit_eV": 0.83, "least_direct_gap_with_spin_orbit_eV": 0.84, "dimensions_of_bonding": 2, "is_polar": false, "nearest_neighbours_Å": {"Ce–I": 3.02, "Tl–I": 3.47}, "neighbours": {"Tl": "6 I (3 at 3.47 and 3 at 3.51 Å)", "Ce": "6 I at 3.02 Å [CeI₆ octahedron]", "I": "1 Ce at 3.02 Å and 2 Tl at 3.47 and 3.51 Å"}, "lowest_mixture_of_other_formulas": [{"formula": "Tl2CeI5", "space_group": "Pnma", "share_of_atoms": 0.889, "formation_energy_eV_per_atom": -1.221, "structure_is_from": "Alexandria"}, {"formula": "I2", "share_of_atoms": 0.111}], "energy_above_that_mixture_meV_per_atom": 44}, "notes_on_the_results": {"notes": ["DFT reaches this structure both by itself and after a learned potential has taken the relaxation's first steps. No distortion of lower symmetry was looked for, except any that an order of spins or orbitals brings, so the crystal may be unstable against one.", "The crystal's relaxation moved far from the starting structure.", "Through its 6 I, Tl shares edges with 3 Tl and 3 Ce. Through its 6 I, Ce shares edges with 6 Tl.", "The strongest bonds, judged by their lengths, form layers, and the shortest contact between those is I–I at 4.04 Å.", "Another structure of this formula, one from Alexandria in space group P2_1/c, lies 19 meV per atom below the crystal. That structure has a formation energy of −1.060 eV per atom and 41.6 Å³ per atom, and is listed with 18 atoms in its primitive cell. On its own mesh of k-points, that structure's gap is 0.9 eV in r²SCAN+rVV10 (a full calculation, which looks between those k-points, may find it up to 1 eV narrower, or closed).", "No moments survive from a start with parallel spins.", "The band gap is direct, at a point near k = (0.09, 0.2, 0.22). The conduction bands are as low at the zone-boundary point k = (0, 0.5, 1), to within 0.01 eV. Here k is in the reciprocal axes of the conventional cell.", "Its Ce comes out tetravalent, with no moment, which is doubtful in a compound without N, O, F or Cl: in our tests Ce was trivalent in all 30 such compounds that had a gap and a measured structure, though most of their formulas ask for that. So the real crystal, if it exists, may have moments on Ce, and then a narrower gap or none, whatever the method's usual error."]}, "run_times": {"relaxation_and_ground_state": ["Our DFT code, r²SCAN+rVV10 single point, 5 runs (9 atoms): from 9 s (3×3×3 k-mesh) to 27 s (128 k-points) on 4 vCPUs (Intel Xeon), summing to 1.9 min.", "Our DFT code, r²SCAN+rVV10 relaxation, 3 runs (9 atoms): from 8 s (4×4×4 k-mesh, 2 steps) to 16 s (5×5×5 k-mesh, 2 steps) on 16 vCPUs (Intel Xeon), summing to 34 s.", "Our DFT code, r²SCAN+rVV10 relaxation, 2 runs (9 atoms): 15 s (3×3×3 k-mesh, 2 steps) and 29 s (25 k-points, 7 steps) on 4 vCPUs (Intel Xeon).", "Our DFT code, r²SCAN+rVV10 single point with band energies, 2 runs (9 atoms, 4×4×4 k-mesh): 21 s (bands at 50 k-points) and 23 s (bands at 72 k-points) on 16 vCPUs (Intel Xeon).", "Our DFT code, r²SCAN+rVV10+SOC single point with band energies (9 atoms, 3×3×3 k-mesh, bands at 11 k-points): 5 s on 16 vCPUs (AMD EPYC).", "Together these used 33 vCPU-minutes."]}}